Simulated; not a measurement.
{"formula": "TiN", "space_group": "Fm-3m", "property": "dilute substitutional solute", "of": {"solute": "Zn"}, "method": {"name": "r²SCAN supercell, relaxed in a fixed cell and corrected for its strain", "program": "dft", "known_error": "In pure non-magnetic metals, plain r²SCAN missed 22 measured heats of solution by 0.13 eV on average and up to 0.5, 32 changes of volume by 0.6 Å³ and up to 3.8, with transition metals' the worst, and 18 bindings with a vacancy by 0.07 eV and up to 0.2, and all three heats at saturation were 0.3 to 0.7 eV too high; no compound was checked."}, "notes": ["One atom of Zn took the place of one of Ti or N in a supercell of 72 atoms that repeats every 9.5 Å, and the atoms were relaxed in the fixed cell. Each of two unlike sites was calculated.", "No site between the atoms was calculated. Each relaxation kept its starting symmetry, so a lower form with less would have been missed. Zero-point motion and the entropy of vibrations are left out."], "structure": {"cell": {"a": 4.232}, "sites": [["Ti", "4a", 0, 0, 0], ["N", "4b", 0.5, 0.5, 0.5]], "relaxed_in": "r²SCAN", "starting_structure": "a measured one from the Crystallography Open Database"}, "values": {"replaces": "Ti", "heat_of_solution_from_its_element_eV": 1.08, "chemical_potential_of_the_replaced_atom_for_that_heat_from_its_element_eV": -2.86, "heat_of_solution_at_saturation_eV": 1.08, "change_of_volume_Å3_per_solute_atom": 0.8, "strongest_binding_with_a_neighbouring_vacancy_that_is_not_rare_at_that_chemical_potential_eV": -0.11, "that_vacancy_is_of": "Ti"}, "ground_state": {"method": "r²SCAN", "program": "dft", "energy_above_hull_meV_per_atom": 0, "magnetic_order": "none"}, "notes_on_the_results": {"notes": ["Its heat of solution on Ti is 1.08 eV, counted from hcp Zn (space group P6_3/mmc). That is for the growth of the host that favours the solute most, with a chemical potential, counted from the element at 0 K, of −2.86 eV for Ti, in equilibrium with N₂ gas at 1000 K and 1 bar. It would be 4.46 eV on N, in the growth that favours each. So those differences aren't site preferences. In a growth in which the host is poorest in Ti, the Zn prefers the site of Ti to that of N by 5.27 eV. In a growth in which the host is poorest in N, the Zn prefers the site of Ti to that of N by 1.49 eV. None of the compounds of Zn that were calculated would form first in that growth, so the heat at saturation is the same. The higher that is, the less dissolves.", "Relaxing moves the nearest atoms: 6 N by 0.03 Å outwards on average. By the cell's stress and the host's bulk modulus, each atom of Zn would swell the crystal by 0.8 Å³, or 8% of a mean atom's volume. No moment was put on the solute.", "Its binding energy with a vacancy of Ti at 2.99 Å is −0.11 eV, so they repel. There the Zn, which is on Ti, moves 0.23 Å towards the empty site. With other neighbours it is 0.45 eV for N at 2.12 Å. Each is counted from the solute and the vacancy in cells of their own, with every cell corrected for its strain. A lone vacancy takes 0.17 eV on Ti and 2.02 eV on N, in the growth for which the heat of solution is given. A kind that takes over 0.3 eV more than the cheapest is rare, and its binding doesn't count."]}, "run_times": {"this_property": ["Choice of a supercell: 6 s on 16 vCPUs (Intel Xeon).", "r²SCAN single point, 3 runs (2 atoms, 7,776 k-points): 40 to 46 s each on 4 vCPUs (Intel Xeon), summing to 2.1 min.", "r²SCAN single point, 12 runs: from 24 s (71 atoms, 3×3×3 k-mesh, spin-polarised) to 4.9 min (71 atoms, 6×6×6 k-mesh) on 16 vCPUs (AMD EPYC), summing to 19 min.", "r²SCAN relaxation in a fixed cell, 12 runs (3×3×3 k-mesh): from 17 s (72 atoms, 5 steps) to 1.9 min (71 atoms, 6 steps) on 16 vCPUs (AMD EPYC), summing to 8.8 min.", "Together these used 7.7 vCPU-hours.", "Its runs, timed or not, include those on the perfect crystal, but not any shared ones behind its elements' energies and its competing phases."]}}